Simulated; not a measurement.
{"formula": "BiMgVO5", "space_group": "P2_1/c", "property": "spin–orbit splittings at the band edges", "method": {"name": "r²SCAN with spin–orbit coupling", "program": "dft", "known_error": "In our tests on 11 semiconductors with no atom heavier than tellurium, r²SCAN's split-off energies were typically 5% under the measured ones (in Carrier and Wei, arXiv:cond-mat/0403409), while its gaps are usually too narrow, and its spin splittings have had only one test against measurement (Sakano et al., arXiv:1205.3005)."}, "notes": ["The bands, and so the gap, were made self-consistent with spin–orbit coupling, with no atom moved.", "The crystal has an inversion, which with time reversal keeps every level twofold, so no band's spins are split.", "Coordinates of k are in the reciprocal axes of the conventional cell.", "The remaining notes are on the crystal's structure and ground state.", "With spin–orbit coupling a gap in r²SCAN is usually too narrow, so it needn't be nearer the real one than the gap without."], "caution": "The crystal's structure or ground state is in some doubt; see the notes after the results.", "structure": {"cell": {"a": 5.31, "b": 11.605, "c": 7.847, "beta": 113.03}, "sites": [["Bi", "4e", 0.0656, 0.0947, 0.1796], ["Mg", "4e", 0.4491, 0.079, 0.8236], ["V", "4e", 0.1897, 0.6492, 0.9732], ["O", "4e", 0.1493, 0.1729, 0.6311], ["O", "4e", 0.2373, 0.0261, 0.9837], ["O", "4e", 0.2569, 0.5731, 0.1741], ["O", "4e", 0.2958, 0.5699, 0.8261], ["O", "4e", 0.3261, 0.7145, 0.5155]], "relaxed_in": "r²SCAN", "starting_structure": "a calculated one from the Materials Project"}, "values": {"r²SCAN_gap_without_the_coupling_eV": 3.47, "r²SCAN_gap_with_the_coupling_eV": 3.36, "valence_top_at": "near k = (0.33, 0, −0.5)", "conduction_bottom_at": "near k = (0.44, 0, −0.06)", "valence_spin_splitting_meV": 0, "valence_spin_splitting_coefficient_α_eV_Å": 0, "conduction_spin_splitting_meV": 0, "conduction_spin_splitting_coefficient_α_eV_Å": 0}, "ground_state": {"method": "r²SCAN", "program": "dft", "energy_above_hull_meV_per_atom": 0, "magnetic_order": "none"}, "notes_on_the_results": {"notes": ["Without the coupling, neither edge is a threefold level that lies clear of the other bands, so no split-off energy is given.", "The remaining notes are on the crystal's structure and ground state.", "Learned potentials relaxed some other structures of this formula and put them higher, and DFT didn't calculate them, so one may still be lower.", "The ground state's band edges weren't searched for again with spin–orbit coupling, so its gap with that may be too wide.", "Without spin–orbit coupling, a wide gap in r²SCAN of an oxide of Bi is typically within about 10% of the measured edge of absorption."]}, "run_times": {"this_property": ["r²SCAN+SOC single point with band energies (32 atoms, 24 k-points, with a search for the band edges over many further k-points): 36 s on 16 vCPUs (AMD EPYC)."]}}